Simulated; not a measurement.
{"formula": "LiInSe2", "space_group": "Pna2_1", "property": "point defect", "of": {"defect": "interstitial In"}, "method": {"name": "HSE06 supercell at one k-point, with the atoms held where r²SCAN+rVV10 left them after a search in PBEsol, and corrected for its size", "program": "VASP 6.6.1, with our DFT code for the band gap and the permittivities, and pydefect 0.10.1 for the correction"}, "notes": ["Charges from +3 to −1 were calculated, in a supercell of 48 atoms whose images lie 9.9 Å apart. There, at one mean-value k-point, away from Γ, VASP relaxed twelve defect structures with PBEsol, and then, with r²SCAN+rVV10, the best at each charge that the defect held. A relaxation stops, often at its first step in the second functional, once it is predicted to gain under 4 meV more in the first or 8 meV in the second, and that gain is counted. One that runs out of steps may have up to 50 meV left. The size correction (after Kumagai and Oba) uses a static permittivity of 7.5 to 8.4 by axis.", "Each charge's spin was chosen at a k-point that splits degenerate levels, and in PBEsol unless another came close there, so a higher one may be the true one. Only its likeliest places were calculated, so a lower one may have been missed. Only the nearest neighbours are listed, so longer bonds may be left out.", "The remaining notes are on the crystal's structure and ground state.", "The gap in r²SCAN+rVV10 is typically 20 to 30% too narrow, by our tests."], "caution": "Some of these results are doubtful; see the notes after them.", "structure": {"cell": {"a": 7.22, "b": 8.419, "c": 6.824}, "sites": [["Li", "4a", 0.0872, 0.1233, 0], ["In", "4a", 0.0802, 0.6257, 0.0019], ["Se", "4a", 0.0811, 0.6307, 0.3823], ["Se", "4a", 0.0824, 0.121, 0.3722]], "relaxed_in": "r²SCAN+rVV10", "starting_structure": "a calculated one from the Materials Project"}, "values": {"host_band_gap_eV": 2.66, "stable_charges": [3, 2, 1, -1], "transition_levels": [{"charges": "+3/+2", "above_valence_band_eV": 0.85, "below_conduction_band_eV": 1.81}, {"charges": "+2/+1", "above_valence_band_eV": 1.01, "below_conduction_band_eV": 1.65}, {"charges": "+1/-1", "above_valence_band_eV": 2.47, "below_conduction_band_eV": 0.18}]}, "ground_state": {"method": "r²SCAN+rVV10", "program": "our DFT code", "energy_above_hull_meV_per_atom": 0, "magnetic_order": "none"}, "notes_on_the_results": {"notes": ["VASP then ran HSE06 on five of the defect's structures and on the perfect cell, with the atoms held. Those are the states that were stable in r²SCAN or might become so, and the hybrid hasn't tested any other charge. The valence-band top is the perfect cell's highest level, moved by r²SCAN's step from its k-point to the true top, and the gap of 2.7 eV is HSE06's by our DFT code.", "As the Fermi level rises through the gap, the defect's charge goes from +3 to +2, then +1, then −1. (+3/+2) lies 0.85 eV above the valence-band top and 1.81 eV below the conduction-band bottom. (+2/+1) lies 1.01 eV above the valence-band top and 1.65 eV below the conduction-band bottom. (+1/−1) lies 2.47 eV above the valence-band top and 0.18 eV below the conduction-band bottom. It takes more than one electron at once (negative U), and there the charge 0 lies 0.13 eV higher by a hydrogen-like estimate.", "Counting from the valence-band top, the study from r²SCAN+rVV10's energies, in the same gap, has (+3/+2) at 0.78 eV; (+2/+1) at 0.97 eV; (+1/−1) at 2.35 eV.", "At a charge of +3, it has 6 Se at 2.71 to 2.93 Å, 2 Li at 2.85 to 3.05 Å and 1 In at 3.19 Å. At a charge of +2, with one unpaired electron and 44% of the atoms' spin on one In, it has 3 Li at 2.81 to 3.45 Å, 6 Se at 2.81 to 3.00 Å and 3 In at 3.16 to 3.56 Å. At a charge of +1, it has 3 Li at 2.77 to 3.35 Å, 6 Se at 2.88 to 3.14 Å and 3 In at 3.10 to 3.51 Å. At a charge of −1, it has 1 In at 2.85 Å, 3 Li at 2.88 to 3.25 Å and 5 Se at 2.99 to 3.24 Å, and one Se atom has moved 1.1 Å away from it.", "The charge +2 is stable by only 0.08 eV, which is within this method's error, so it may not be stable at all. HSE06 often makes so wide a gap too narrow, by a few tenths of an eV or, in the widest, by over 2 eV, so levels may lie further from one edge or both than is given, and one just inside the true gap may be missed.", "Another form of this crystal is 1 meV per atom lower, so this one may be unstable to a distortion that this supercell can't hold."], "on_the_method": {"known_error": "This sort of defect wasn't checked systematically, but donors' levels deeper than 0.1 eV were 0.3 eV from measured ones on average, and anion vacancies' 0.5 eV."}}, "run_times": {"this_property": ["Our DFT code, r²SCAN single point, 2 runs (16 atoms): 13 s (24 k-points) and 29 s (96 k-points) on 4 vCPUs (Intel Xeon 6975P-C).", "Our DFT code, r²SCAN single point with band energies, 3 runs (16 atoms): from 15 s (24 k-points, bands at 4 k-points) to 53 s (54 k-points, bands at 4 k-points) on 4 vCPUs (Intel Xeon), summing to 2.0 min.", "Our DFT code, HSE06 single point (16 atoms, 36 k-points): 1.8 min on 16 vCPUs (AMD EPYC).", "Our DFT code, r²SCAN DFPT Γ-point phonons, permittivity and Born charges with their ground state (16 atoms, 36 k-points, further k-points of its own for the field's response): 73 s on 16 vCPUs (AMD EPYC).", "pydefect, finite-size charge corrections, 18 runs: 2 to 3 s each on 4 vCPUs, summing to 41 s.", "Its runs, timed or not, include those on the perfect crystal, and the semilocal search for the defect's structures."]}}